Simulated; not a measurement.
{"formula": "SrSc2O4", "space_group": "Cmcm", "property": "band gap", "method": {"name": "HSE06, without phonons or spin–orbit coupling, but for the values that name the coupling", "program": "dft"}, "notes": ["Coordinates of k are in the reciprocal axes of the conventional cell."], "caution": "The crystal's structure or ground state is in some doubt; see the notes after the results.", "structure": {"cell": {"a": 3.179, "b": 10.447, "c": 10.6}, "sites": [["Sr", "4c", 0, 0.1115, 0.25], ["Sc", "8f", 0, 0.3649, 0.0706], ["O", "4a", 0, 0, 0], ["O", "4c", 0, 0.4355, 0.25], ["O", "8f", 0, 0.2629, 0.6045]], "relaxed_in": "r²SCAN", "starting_structure": "a calculated one from the Materials Project"}, "values": {"band_gap_eV": 4.47, "gap_type": "indirect", "valence_top_at": "Γ", "conduction_bottom_at": "zone-boundary point k = (0, 1, 0)", "least_direct_gap_eV": 4.57, "least_direct_gap_at": "zone-boundary point k = (0, 1, 0)", "band_gap_with_spin_orbit_eV": 4.47}, "ground_state": {"method": "r²SCAN", "program": "dft", "energy_above_hull_meV_per_atom": 32, "band_gap_eV": 3.32, "magnetic_order": "none"}, "notes_on_the_results": {"notes": ["Spin–orbit coupling doesn't change the gap in r²SCAN on this structure, and so is taken not to change HSE06's.", "The remaining notes are on the crystal's structure and ground state.", "The crystal lies 32 meV per atom above another structure of this formula, one from the Materials Project in space group Pnma."], "on_the_method": {"known_error": "In our tests on crystals other than halides to which it gave 4 to 6 eV, HSE06 missed 14 measured band gaps by 0.4 eV on average, nearly always too narrow, and 28 edges of absorption by as much, either way."}}, "run_times": {"this_property": ["HSE06 single point with band energies (14 atoms, 48 k-points, bands at 1 k-point): 12 s on 16 vCPUs (AMD EPYC).", "r²SCAN+SOC single point with band energies (14 atoms, 80 k-points, with a search for the band edges over many further k-points): 19 s on 16 vCPUs (AMD EPYC).", "Together these used 8.3 vCPU-minutes.", "Of these, the runs added for a study of the band edges with spin–orbit coupling (methods run: r²SCAN+SOC) used 5.1 vCPU-minutes.", "A calculation may also rest on runs that weren't added for it."]}}